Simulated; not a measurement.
{"formula": "Ag2SnF6", "space_group": "P2_1/c", "property": "band gap under pressure", "method": {"name": "r²SCAN, from cells of slightly less and more volume with the shape and atoms relaxed, at 0 K", "program": "dft", "known_error": "In our tests of r²SCAN on nine mostly stiff crystals without moments, the gap's dE/d ln V was on average 1.0 eV from the measured one and its dE/dP 7 meV per GPa, though a soft crystal's error per GPa can be many times that."}, "notes": ["The slopes leave out spin–orbit coupling, which can change them.", "The remaining notes are on the crystal's structure and ground state.", "r²SCAN puts Cu's and Ag's filled d levels too high, so such a compound's gap is typically 1 to 2 eV too narrow, and can close."], "caution": "Some of these results are doubtful; see the notes after them.", "values": {"gap_slope_with_pressure_meV_per_GPa": null, "gap_slope_with_log_volume_eV": null, "least_direct_gap_slope_with_log_volume_eV": null, "hydrostatic_bulk_modulus_GPa": 17.6}, "structure": {"cell": {"a": 5.935, "b": 5.987, "c": 9.615, "beta": 119.24}, "sites": [["Ag", "4e", 0.3228, 0.0716, 0.7737], ["Sn", "2a", 0, 0, 0], ["F", "4e", 0.0396, 0.0976, 0.2067], ["F", "4e", 0.2439, 0.7498, 0.6053], ["F", "4e", 0.3043, 0.1837, 0.0414]], "relaxed_in": "r²SCAN", "starting_structure": "a calculated one from the Alexandria database"}, "ground_state": {"method": "r²SCAN", "program": "dft", "energy_above_hull_meV_per_atom": 23, "band_gap_eV": 2.04, "band_gap_with_spin_orbit_eV": 1.95, "magnetic_order": "none"}, "notes_on_the_results": {"notes": ["With 2% less and more volume (steps of 0.02 in ln V), and the shape and atoms relaxed, the pressure changes by +0.35 and −0.35 GPa, which is a bulk modulus of 17.6 GPa. Each 1% of volume changes a by 0.28%, b by 0.15% and c by 0.67%, and the angles too.", "The r²SCAN gap changes by −1 meV when squeezed and by +14 meV when stretched. Those make no single slope. The squeezed side alone gives a dE/d ln V of 0.04 eV and the stretched side 0.68, and neither counts as a result.", "The least direct gap changes by −3 meV when squeezed and by +14 meV when stretched. Those make no single slope. The squeezed side alone gives a dE/d ln V of 0.14 eV and the stretched side 0.70, and neither counts as a result.", "The remaining notes are on the crystal's structure and ground state.", "The crystal lies 23 meV per atom above another structure of this formula, one from our own calculations in space group C2/m."]}, "run_times": {"this_property": ["r²SCAN relaxation in a fixed cell, 9 runs (18 atoms, 150 k-points): from 11 s (1 step) to 29 s (5 steps) on 16 vCPUs, summing to 2.9 min.", "r²SCAN single point with band energies, 3 runs (18 atoms, 36 k-points, bands at 50 k-points): 8 to 10 s each on 16 vCPUs, summing to 27 s.", "Together these used 53 vCPU-minutes."]}}